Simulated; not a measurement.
{"series": "A molecule breaks one of a surface atom's bonds (the etchant: H₂O; the proton's relay: a group of the surface; the surface: α-quartz SiO₂(10-10) with 7.6 vicinal silanols per nm²; the site: 1; the atom's end groups at first: (OH); the kind of bond: one to the solid; the earlier steps' gas: H₂O)", "what_changes": "the number of earlier steps on that atom", "about": "These values are gathered from the members' own records, and the series may have further members that aren't given here. A pair of members is compared in the methods that have both. The methods disagree on it if two put it in opposite orders, each by more than any stated margin, and it's otherwise too close to tell if one is within that margin. Signs are counted likewise. A percentage is null where the mean size is within the margin. Agreement between methods doesn't show that they're right.", "quantities": [{"quantity": "the barrier from the lowest earlier minimum on the surface to the saddle, in eV", "methods_and_checks": [{"for": ["0, (*O)₃Si(OH), bond to *O (a back bond)", "1, (*O)₂Si(OH)₂, bond to *O (a back bond)"], "about": "Plane-wave PAW DFT on slabs in VASP 6.6.1, with no zero-point terms. A learned potential proposed the structures, r²SCAN+rVV10 converged them, and any other method is a single point on those. Where 17 saddles from the same search were set against experiments, mostly for small molecules on silicon and metals, r²SCAN+rVV10's energy from the gas was off by 0.38 eV on average (70% of their mean size), and too low in 16. Against seven measured activation energies of eliminations from silanes, halodisilanes and germanes in the gas, r²SCAN+rVV10 with zero-point terms was off by 0.18 eV on average (8%), and missed our mark on the changes between like reactions (0.28 eV off, or about 100% of their mean size). On those molecules ωB97M-V (7%) and CCSD(T) (5%) met our marks. The highest step of one atom's removal didn't predict the measured activation energies of eight whole etches of Si and SiO₂, and missed our mark. Three of those, all by halogens or their atoms, had a stage for which no path to a stable product was found, and the other five were off by 0.8 eV on average (about 80%). These checks, and any counts of repeated searches, are from calculations in our DFT code, another code. The quickest 26 of 28 steps that were searched afresh in both codes had the same sort of outcome, though in one a search found only a part of the path. Their r²SCAN+rVV10 barriers and other energies differed by a mean 0.018 eV (under 2%), and by at most 0.05 eV but for two reaction energies (0.13 and 0.28 eV), whose searches probably found different products. The other 2 weren't compared. RPBE has no dispersion term, so can put a state that dispersion binds, as it does a large adsorbed molecule, far too high. The methods' agreement is therefore also counted without it. A value “on a cluster” is a hybrid's on the slab, corrected to the named method on a cluster that is cut from it, and so isn't independent of that hybrid's."}, {"for": ["2, (*O)Si(OH)₃, bond to *O (a back bond)"], "about": "Plane-wave PAW DFT on slabs in VASP 6.6.1, with no zero-point terms. A learned potential proposed the structures, r²SCAN+rVV10 converged them, and any other method is a single point on those. Where 17 saddles from the same search were set against experiments, mostly for small molecules on silicon and metals, r²SCAN+rVV10's energy from the gas was off by 0.38 eV on average (70% of their mean size), and too low in 16. Against seven measured activation energies of eliminations from silanes, halodisilanes and germanes in the gas, r²SCAN+rVV10 with zero-point terms was off by 0.18 eV on average (8%), and missed our mark on the changes between like reactions (0.28 eV off, or about 100% of their mean size). On those molecules ωB97M-V (7%) and CCSD(T) (5%) met our marks. The highest step of one atom's removal didn't predict the measured activation energies of eight whole etches of Si and SiO₂, and missed our mark. Three of those, all by halogens or their atoms, had a stage for which no path to a stable product was found, and the other five were off by 0.8 eV on average (about 80%). These checks, and any counts of repeated searches, are from calculations in our DFT code, another code. The quickest 26 of 28 steps that were searched afresh in both codes had the same sort of outcome, though in one a search found only a part of the path. Their r²SCAN+rVV10 barriers and other energies differed by a mean 0.018 eV (under 2%), and by at most 0.05 eV but for two reaction energies (0.13 and 0.28 eV), whose searches probably found different products. The other 2 weren't compared. RPBE has no dispersion term, so can put a state that dispersion binds, as it does a large adsorbed molecule, far too high. The methods' agreement is therefore also counted without it."}], "members": [{"member": "0, (*O)₃Si(OH), bond to *O (a back bond)", "r²SCAN+rVV10": 2.46, "CCSD(T) on a cluster": 2.8, "HSE06-D3(BJ)": 2.66, "rev-vdW-DF2": 2.38, "RPBE": 2.94, "ωB97M-V on a cluster": 2.7}, {"member": "1, (*O)₂Si(OH)₂, bond to *O (a back bond)", "note": "Its own record lists a doubt.", "r²SCAN+rVV10": 1.63, "CCSD(T) on a cluster": 1.86, "HSE06-D3(BJ)": 1.79, "rev-vdW-DF2": 1.5, "RPBE": 1.88, "ωB97M-V on a cluster": 1.79}, {"member": "2, (*O)Si(OH)₃, bond to *O (a back bond)", "note": "Only a part of the step has a saddle."}], "agreement": {"margin": 0.03, "all methods but CCSD(T) on a cluster and RPBE and ωB97M-V on a cluster": {"on_each_member's_sign": {"agree": 2, "disagree": 0}, "on_each_pair's_order": {"agree": 1, "disagree": 0}}, "all methods": {"on_each_member's_sign": {"agree": 2, "disagree": 0}, "on_each_pair's_order": {"agree": 1, "disagree": 0}}, "HSE06-D3(BJ) against r²SCAN+rVV10": {"on_each_member's_sign": {"agree": 2, "disagree": 0}, "on_each_pair's_order": {"agree": 1, "disagree": 0}, "mean_difference": 0.18, "mean_absolute_difference_as_percent_of_the_mean_size": 8.8, "mean_absolute_difference_in_changes_between_members_as_percent_of_their_mean_size": 4.8}, "rev-vdW-DF2 against r²SCAN+rVV10": {"on_each_member's_sign": {"agree": 2, "disagree": 0}, "on_each_pair's_order": {"agree": 1, "disagree": 0}, "mean_difference": -0.105, "mean_absolute_difference_as_percent_of_the_mean_size": 5.1, "mean_absolute_difference_in_changes_between_members_as_percent_of_their_mean_size": 6.0}, "CCSD(T) on a cluster against r²SCAN+rVV10": {"on_each_member's_sign": {"agree": 2, "disagree": 0}, "on_each_pair's_order": {"agree": 1, "disagree": 0}, "mean_difference": 0.285, "mean_absolute_difference_as_percent_of_the_mean_size": 13.9, "mean_absolute_difference_in_changes_between_members_as_percent_of_their_mean_size": 13.3}, "RPBE against r²SCAN+rVV10": {"on_each_member's_sign": {"agree": 2, "disagree": 0}, "on_each_pair's_order": {"agree": 1, "disagree": 0}, "mean_difference": 0.365, "mean_absolute_difference_as_percent_of_the_mean_size": 17.8, "mean_absolute_difference_in_changes_between_members_as_percent_of_their_mean_size": 27.7}, "ωB97M-V on a cluster against r²SCAN+rVV10": {"on_each_member's_sign": {"agree": 2, "disagree": 0}, "on_each_pair's_order": {"agree": 1, "disagree": 0}, "mean_difference": 0.2, "mean_absolute_difference_as_percent_of_the_mean_size": 9.8, "mean_absolute_difference_in_changes_between_members_as_percent_of_their_mean_size": 9.6}}}, {"quantity": "the largest rise on the whole way from the reactants to the products, any desorption included, in eV", "methods_and_checks": [{"for": ["0, (*O)₃Si(OH), bond to *O (a back bond)", "1, (*O)₂Si(OH)₂, bond to *O (a back bond)"], "about": "Plane-wave PAW DFT on slabs in VASP 6.6.1, with no zero-point terms. A learned potential proposed the structures, r²SCAN+rVV10 converged them, and any other method is a single point on those. Where 17 saddles from the same search were set against experiments, mostly for small molecules on silicon and metals, r²SCAN+rVV10's energy from the gas was off by 0.38 eV on average (70% of their mean size), and too low in 16. Against seven measured activation energies of eliminations from silanes, halodisilanes and germanes in the gas, r²SCAN+rVV10 with zero-point terms was off by 0.18 eV on average (8%), and missed our mark on the changes between like reactions (0.28 eV off, or about 100% of their mean size). On those molecules ωB97M-V (7%) and CCSD(T) (5%) met our marks. The highest step of one atom's removal didn't predict the measured activation energies of eight whole etches of Si and SiO₂, and missed our mark. Three of those, all by halogens or their atoms, had a stage for which no path to a stable product was found, and the other five were off by 0.8 eV on average (about 80%). These checks, and any counts of repeated searches, are from calculations in our DFT code, another code. The quickest 26 of 28 steps that were searched afresh in both codes had the same sort of outcome, though in one a search found only a part of the path. Their r²SCAN+rVV10 barriers and other energies differed by a mean 0.018 eV (under 2%), and by at most 0.05 eV but for two reaction energies (0.13 and 0.28 eV), whose searches probably found different products. The other 2 weren't compared. RPBE has no dispersion term, so can put a state that dispersion binds, as it does a large adsorbed molecule, far too high. The methods' agreement is therefore also counted without it. A value “on a cluster” is a hybrid's on the slab, corrected to the named method on a cluster that is cut from it, and so isn't independent of that hybrid's."}, {"for": ["2, (*O)Si(OH)₃, bond to *O (a back bond)"], "about": "Plane-wave PAW DFT on slabs in VASP 6.6.1, with no zero-point terms. A learned potential proposed the structures, r²SCAN+rVV10 converged them, and any other method is a single point on those. Where 17 saddles from the same search were set against experiments, mostly for small molecules on silicon and metals, r²SCAN+rVV10's energy from the gas was off by 0.38 eV on average (70% of their mean size), and too low in 16. Against seven measured activation energies of eliminations from silanes, halodisilanes and germanes in the gas, r²SCAN+rVV10 with zero-point terms was off by 0.18 eV on average (8%), and missed our mark on the changes between like reactions (0.28 eV off, or about 100% of their mean size). On those molecules ωB97M-V (7%) and CCSD(T) (5%) met our marks. The highest step of one atom's removal didn't predict the measured activation energies of eight whole etches of Si and SiO₂, and missed our mark. Three of those, all by halogens or their atoms, had a stage for which no path to a stable product was found, and the other five were off by 0.8 eV on average (about 80%). These checks, and any counts of repeated searches, are from calculations in our DFT code, another code. The quickest 26 of 28 steps that were searched afresh in both codes had the same sort of outcome, though in one a search found only a part of the path. Their r²SCAN+rVV10 barriers and other energies differed by a mean 0.018 eV (under 2%), and by at most 0.05 eV but for two reaction energies (0.13 and 0.28 eV), whose searches probably found different products. The other 2 weren't compared. RPBE has no dispersion term, so can put a state that dispersion binds, as it does a large adsorbed molecule, far too high. The methods' agreement is therefore also counted without it."}], "members": [{"member": "0, (*O)₃Si(OH), bond to *O (a back bond)", "r²SCAN+rVV10": 2.46, "CCSD(T) on a cluster": 2.8, "HSE06-D3(BJ)": 2.66, "rev-vdW-DF2": 2.38, "RPBE": 2.94, "ωB97M-V on a cluster": 2.7}, {"member": "1, (*O)₂Si(OH)₂, bond to *O (a back bond)", "note": "Its own record lists a doubt.", "r²SCAN+rVV10": 1.63, "CCSD(T) on a cluster": 1.86, "HSE06-D3(BJ)": 1.79, "rev-vdW-DF2": 1.5, "RPBE": 1.88, "ωB97M-V on a cluster": 1.79}, {"member": "2, (*O)Si(OH)₃, bond to *O (a back bond)", "note": "Its own record lists a doubt. A proton is held on the way by the surface's own O, so the surface helps this path as a base or a relay would. The relay passes a proton to an OH on the reacting atom itself, and one reaches the O by way of two silanols as the bond parts. Intermediates 2 and 3 are already the product, but for the numbering of its H atoms. ", "r²SCAN+rVV10": 1.6, "HSE06-D3(BJ)": 1.65, "rev-vdW-DF2": 1.52, "RPBE": 1.76}], "agreement": {"margin": 0.03, "all methods but CCSD(T) on a cluster and RPBE and ωB97M-V on a cluster": {"on_each_member's_sign": {"agree": 3, "disagree": 0}, "on_each_pair's_order": {"agree": 2, "disagree": 0, "too_close_to_tell": 1}}, "all methods": {"on_each_member's_sign": {"agree": 3, "disagree": 0}, "on_each_pair's_order": {"agree": 2, "disagree": 0, "too_close_to_tell": 1}}, "HSE06-D3(BJ) against r²SCAN+rVV10": {"on_each_member's_sign": {"agree": 3, "disagree": 0}, "on_each_pair's_order": {"agree": 2, "disagree": 0, "too_close_to_tell": 1}, "mean_difference": 0.137, "mean_absolute_difference_as_percent_of_the_mean_size": 7.2, "mean_absolute_difference_in_changes_between_members_as_percent_of_their_mean_size": 17.4}, "rev-vdW-DF2 against r²SCAN+rVV10": {"on_each_member's_sign": {"agree": 3, "disagree": 0}, "on_each_pair's_order": {"agree": 2, "disagree": 0, "too_close_to_tell": 1}, "mean_difference": -0.0967, "mean_absolute_difference_as_percent_of_the_mean_size": 5.1, "mean_absolute_difference_in_changes_between_members_as_percent_of_their_mean_size": 5.8}, "RPBE against r²SCAN+rVV10": {"on_each_member's_sign": {"agree": 3, "disagree": 0}, "on_each_pair's_order": {"agree": 2, "disagree": 0, "too_close_to_tell": 1}, "mean_difference": 0.297, "mean_absolute_difference_as_percent_of_the_mean_size": 15.6, "mean_absolute_difference_in_changes_between_members_as_percent_of_their_mean_size": 37.2}, "CCSD(T) on a cluster against r²SCAN+rVV10": {"on_each_member's_sign": {"agree": 2, "disagree": 0}, "on_each_pair's_order": {"agree": 1, "disagree": 0}, "mean_difference": 0.285, "mean_absolute_difference_as_percent_of_the_mean_size": 13.9, "mean_absolute_difference_in_changes_between_members_as_percent_of_their_mean_size": 13.3}, "ωB97M-V on a cluster against r²SCAN+rVV10": {"on_each_member's_sign": {"agree": 2, "disagree": 0}, "on_each_pair's_order": {"agree": 1, "disagree": 0}, "mean_difference": 0.2, "mean_absolute_difference_as_percent_of_the_mean_size": 9.8, "mean_absolute_difference_in_changes_between_members_as_percent_of_their_mean_size": 9.6}}}, {"quantity": "the saddle's energy from the gas, in eV", "methods_and_checks": [{"for": ["0, (*O)₃Si(OH), bond to *O (a back bond)", "1, (*O)₂Si(OH)₂, bond to *O (a back bond)"], "about": "Plane-wave PAW DFT on slabs in VASP 6.6.1, with no zero-point terms. A learned potential proposed the structures, r²SCAN+rVV10 converged them, and any other method is a single point on those. Where 17 saddles from the same search were set against experiments, mostly for small molecules on silicon and metals, r²SCAN+rVV10's energy from the gas was off by 0.38 eV on average (70% of their mean size), and too low in 16. Against seven measured activation energies of eliminations from silanes, halodisilanes and germanes in the gas, r²SCAN+rVV10 with zero-point terms was off by 0.18 eV on average (8%), and missed our mark on the changes between like reactions (0.28 eV off, or about 100% of their mean size). On those molecules ωB97M-V (7%) and CCSD(T) (5%) met our marks. The highest step of one atom's removal didn't predict the measured activation energies of eight whole etches of Si and SiO₂, and missed our mark. Three of those, all by halogens or their atoms, had a stage for which no path to a stable product was found, and the other five were off by 0.8 eV on average (about 80%). These checks, and any counts of repeated searches, are from calculations in our DFT code, another code. The quickest 26 of 28 steps that were searched afresh in both codes had the same sort of outcome, though in one a search found only a part of the path. Their r²SCAN+rVV10 barriers and other energies differed by a mean 0.018 eV (under 2%), and by at most 0.05 eV but for two reaction energies (0.13 and 0.28 eV), whose searches probably found different products. The other 2 weren't compared. RPBE has no dispersion term, so can put a state that dispersion binds, as it does a large adsorbed molecule, far too high. The methods' agreement is therefore also counted without it. A value “on a cluster” is a hybrid's on the slab, corrected to the named method on a cluster that is cut from it, and so isn't independent of that hybrid's."}, {"for": ["2, (*O)Si(OH)₃, bond to *O (a back bond)"], "about": "Plane-wave PAW DFT on slabs in VASP 6.6.1, with no zero-point terms. A learned potential proposed the structures, r²SCAN+rVV10 converged them, and any other method is a single point on those. Where 17 saddles from the same search were set against experiments, mostly for small molecules on silicon and metals, r²SCAN+rVV10's energy from the gas was off by 0.38 eV on average (70% of their mean size), and too low in 16. Against seven measured activation energies of eliminations from silanes, halodisilanes and germanes in the gas, r²SCAN+rVV10 with zero-point terms was off by 0.18 eV on average (8%), and missed our mark on the changes between like reactions (0.28 eV off, or about 100% of their mean size). On those molecules ωB97M-V (7%) and CCSD(T) (5%) met our marks. The highest step of one atom's removal didn't predict the measured activation energies of eight whole etches of Si and SiO₂, and missed our mark. Three of those, all by halogens or their atoms, had a stage for which no path to a stable product was found, and the other five were off by 0.8 eV on average (about 80%). These checks, and any counts of repeated searches, are from calculations in our DFT code, another code. The quickest 26 of 28 steps that were searched afresh in both codes had the same sort of outcome, though in one a search found only a part of the path. Their r²SCAN+rVV10 barriers and other energies differed by a mean 0.018 eV (under 2%), and by at most 0.05 eV but for two reaction energies (0.13 and 0.28 eV), whose searches probably found different products. The other 2 weren't compared. RPBE has no dispersion term, so can put a state that dispersion binds, as it does a large adsorbed molecule, far too high. The methods' agreement is therefore also counted without it."}], "members": [{"member": "0, (*O)₃Si(OH), bond to *O (a back bond)", "r²SCAN+rVV10": 1.8, "CCSD(T) on a cluster": 2.19, "HSE06-D3(BJ)": 2.03, "rev-vdW-DF2": 1.77, "RPBE": 2.68, "ωB97M-V on a cluster": 2.08}, {"member": "1, (*O)₂Si(OH)₂, bond to *O (a back bond)", "note": "Its own record lists a doubt.", "r²SCAN+rVV10": 0.95, "CCSD(T) on a cluster": 1.27, "HSE06-D3(BJ)": 1.14, "rev-vdW-DF2": 0.87, "RPBE": 1.55, "ωB97M-V on a cluster": 1.2}, {"member": "2, (*O)Si(OH)₃, bond to *O (a back bond)", "note": "Only a part of the step has a saddle."}], "agreement": {"margin": 0.03, "all methods but CCSD(T) on a cluster and RPBE and ωB97M-V on a cluster": {"on_each_member's_sign": {"agree": 2, "disagree": 0}, "on_each_pair's_order": {"agree": 1, "disagree": 0}}, "all methods": {"on_each_member's_sign": {"agree": 2, "disagree": 0}, "on_each_pair's_order": {"agree": 1, "disagree": 0}}, "HSE06-D3(BJ) against r²SCAN+rVV10": {"on_each_member's_sign": {"agree": 2, "disagree": 0}, "on_each_pair's_order": {"agree": 1, "disagree": 0}, "mean_difference": 0.21, "mean_absolute_difference_as_percent_of_the_mean_size": 15.3, "mean_absolute_difference_in_changes_between_members_as_percent_of_their_mean_size": 4.7}, "rev-vdW-DF2 against r²SCAN+rVV10": {"on_each_member's_sign": {"agree": 2, "disagree": 0}, "on_each_pair's_order": {"agree": 1, "disagree": 0}, "mean_difference": -0.055, "mean_absolute_difference_as_percent_of_the_mean_size": 4.0, "mean_absolute_difference_in_changes_between_members_as_percent_of_their_mean_size": 5.9}, "CCSD(T) on a cluster against r²SCAN+rVV10": {"on_each_member's_sign": {"agree": 2, "disagree": 0}, "on_each_pair's_order": {"agree": 1, "disagree": 0}, "mean_difference": 0.355, "mean_absolute_difference_as_percent_of_the_mean_size": 25.8, "mean_absolute_difference_in_changes_between_members_as_percent_of_their_mean_size": 8.2}, "RPBE against r²SCAN+rVV10": {"on_each_member's_sign": {"agree": 2, "disagree": 0}, "on_each_pair's_order": {"agree": 1, "disagree": 0}, "mean_difference": 0.74, "mean_absolute_difference_as_percent_of_the_mean_size": 53.8, "mean_absolute_difference_in_changes_between_members_as_percent_of_their_mean_size": 32.9}, "ωB97M-V on a cluster against r²SCAN+rVV10": {"on_each_member's_sign": {"agree": 2, "disagree": 0}, "on_each_pair's_order": {"agree": 1, "disagree": 0}, "mean_difference": 0.265, "mean_absolute_difference_as_percent_of_the_mean_size": 19.3, "mean_absolute_difference_in_changes_between_members_as_percent_of_their_mean_size": 3.5}}}, {"quantity": "the adsorption energy, in eV", "methods_and_checks": [{"for": ["0, (*O)₃Si(OH), bond to *O (a back bond)", "1, (*O)₂Si(OH)₂, bond to *O (a back bond)"], "about": "Plane-wave PAW DFT on slabs in VASP 6.6.1, with no zero-point terms. A learned potential proposed the structures, r²SCAN+rVV10 converged them, and any other method is a single point on those. Where 17 saddles from the same search were set against experiments, mostly for small molecules on silicon and metals, r²SCAN+rVV10's energy from the gas was off by 0.38 eV on average (70% of their mean size), and too low in 16. Against seven measured activation energies of eliminations from silanes, halodisilanes and germanes in the gas, r²SCAN+rVV10 with zero-point terms was off by 0.18 eV on average (8%), and missed our mark on the changes between like reactions (0.28 eV off, or about 100% of their mean size). On those molecules ωB97M-V (7%) and CCSD(T) (5%) met our marks. The highest step of one atom's removal didn't predict the measured activation energies of eight whole etches of Si and SiO₂, and missed our mark. Three of those, all by halogens or their atoms, had a stage for which no path to a stable product was found, and the other five were off by 0.8 eV on average (about 80%). These checks, and any counts of repeated searches, are from calculations in our DFT code, another code. The quickest 26 of 28 steps that were searched afresh in both codes had the same sort of outcome, though in one a search found only a part of the path. Their r²SCAN+rVV10 barriers and other energies differed by a mean 0.018 eV (under 2%), and by at most 0.05 eV but for two reaction energies (0.13 and 0.28 eV), whose searches probably found different products. The other 2 weren't compared. RPBE has no dispersion term, so can put a state that dispersion binds, as it does a large adsorbed molecule, far too high. The methods' agreement is therefore also counted without it. A value “on a cluster” is a hybrid's on the slab, corrected to the named method on a cluster that is cut from it, and so isn't independent of that hybrid's."}, {"for": ["2, (*O)Si(OH)₃, bond to *O (a back bond)"], "about": "Plane-wave PAW DFT on slabs in VASP 6.6.1, with no zero-point terms. A learned potential proposed the structures, r²SCAN+rVV10 converged them, and any other method is a single point on those. Where 17 saddles from the same search were set against experiments, mostly for small molecules on silicon and metals, r²SCAN+rVV10's energy from the gas was off by 0.38 eV on average (70% of their mean size), and too low in 16. Against seven measured activation energies of eliminations from silanes, halodisilanes and germanes in the gas, r²SCAN+rVV10 with zero-point terms was off by 0.18 eV on average (8%), and missed our mark on the changes between like reactions (0.28 eV off, or about 100% of their mean size). On those molecules ωB97M-V (7%) and CCSD(T) (5%) met our marks. The highest step of one atom's removal didn't predict the measured activation energies of eight whole etches of Si and SiO₂, and missed our mark. Three of those, all by halogens or their atoms, had a stage for which no path to a stable product was found, and the other five were off by 0.8 eV on average (about 80%). These checks, and any counts of repeated searches, are from calculations in our DFT code, another code. The quickest 26 of 28 steps that were searched afresh in both codes had the same sort of outcome, though in one a search found only a part of the path. Their r²SCAN+rVV10 barriers and other energies differed by a mean 0.018 eV (under 2%), and by at most 0.05 eV but for two reaction energies (0.13 and 0.28 eV), whose searches probably found different products. The other 2 weren't compared. RPBE has no dispersion term, so can put a state that dispersion binds, as it does a large adsorbed molecule, far too high. The methods' agreement is therefore also counted without it."}], "members": [{"member": "0, (*O)₃Si(OH), bond to *O (a back bond)", "r²SCAN+rVV10": -0.66, "CCSD(T) on a cluster": -0.61, "HSE06-D3(BJ)": -0.63, "rev-vdW-DF2": -0.61, "RPBE": -0.26, "ωB97M-V on a cluster": -0.63}, {"member": "1, (*O)₂Si(OH)₂, bond to *O (a back bond)", "note": "Its own record lists a doubt.", "r²SCAN+rVV10": -0.68, "CCSD(T) on a cluster": -0.59, "HSE06-D3(BJ)": -0.65, "rev-vdW-DF2": -0.63, "RPBE": -0.32, "ωB97M-V on a cluster": -0.6}, {"member": "2, (*O)Si(OH)₃, bond to *O (a back bond)", "note": "Its own record lists a doubt.", "r²SCAN+rVV10": -0.82, "HSE06-D3(BJ)": -0.77, "rev-vdW-DF2": -0.77, "RPBE": -0.36}], "agreement": {"margin": 0.03, "all methods but CCSD(T) on a cluster and RPBE and ωB97M-V on a cluster": {"on_each_member's_sign": {"agree": 3, "disagree": 0}, "on_each_pair's_order": {"agree": 2, "disagree": 0, "too_close_to_tell": 1}}, "all methods": {"on_each_member's_sign": {"agree": 3, "disagree": 0}, "on_each_pair's_order": {"agree": 2, "disagree": 0, "too_close_to_tell": 1}}, "HSE06-D3(BJ) against r²SCAN+rVV10": {"on_each_member's_sign": {"agree": 3, "disagree": 0}, "on_each_pair's_order": {"agree": 2, "disagree": 0, "too_close_to_tell": 1}, "mean_difference": 0.0367, "mean_absolute_difference_as_percent_of_the_mean_size": 5.1, "mean_absolute_difference_in_changes_between_members_as_percent_of_their_mean_size": 12.5}, "rev-vdW-DF2 against r²SCAN+rVV10": {"on_each_member's_sign": {"agree": 3, "disagree": 0}, "on_each_pair's_order": {"agree": 2, "disagree": 0, "too_close_to_tell": 1}, "mean_difference": 0.05, "mean_absolute_difference_as_percent_of_the_mean_size": 6.9, "mean_absolute_difference_in_changes_between_members_as_percent_of_their_mean_size": 0.0}, "RPBE against r²SCAN+rVV10": {"on_each_member's_sign": {"agree": 3, "disagree": 0}, "on_each_pair's_order": {"agree": 2, "disagree": 0, "too_close_to_tell": 1}, "mean_difference": 0.407, "mean_absolute_difference_as_percent_of_the_mean_size": 56.5, "mean_absolute_difference_in_changes_between_members_as_percent_of_their_mean_size": 62.5}, "CCSD(T) on a cluster against r²SCAN+rVV10": {"on_each_member's_sign": {"agree": 2, "disagree": 0}, "on_each_pair's_order": {"agree": 0, "disagree": 0, "too_close_to_tell": 1}, "mean_difference": 0.07, "mean_absolute_difference_as_percent_of_the_mean_size": 10.4, "mean_absolute_difference_in_changes_between_members_as_percent_of_their_mean_size": null}, "ωB97M-V on a cluster against r²SCAN+rVV10": {"on_each_member's_sign": {"agree": 2, "disagree": 0}, "on_each_pair's_order": {"agree": 0, "disagree": 0, "too_close_to_tell": 1}, "mean_difference": 0.055, "mean_absolute_difference_as_percent_of_the_mean_size": 8.2, "mean_absolute_difference_in_changes_between_members_as_percent_of_their_mean_size": null}}}, {"quantity": "the reaction energy, in eV", "methods_and_checks": [{"for": ["0, (*O)₃Si(OH), bond to *O (a back bond)", "1, (*O)₂Si(OH)₂, bond to *O (a back bond)"], "about": "Plane-wave PAW DFT on slabs in VASP 6.6.1, with no zero-point terms. A learned potential proposed the structures, r²SCAN+rVV10 converged them, and any other method is a single point on those. Where 17 saddles from the same search were set against experiments, mostly for small molecules on silicon and metals, r²SCAN+rVV10's energy from the gas was off by 0.38 eV on average (70% of their mean size), and too low in 16. Against seven measured activation energies of eliminations from silanes, halodisilanes and germanes in the gas, r²SCAN+rVV10 with zero-point terms was off by 0.18 eV on average (8%), and missed our mark on the changes between like reactions (0.28 eV off, or about 100% of their mean size). On those molecules ωB97M-V (7%) and CCSD(T) (5%) met our marks. The highest step of one atom's removal didn't predict the measured activation energies of eight whole etches of Si and SiO₂, and missed our mark. Three of those, all by halogens or their atoms, had a stage for which no path to a stable product was found, and the other five were off by 0.8 eV on average (about 80%). These checks, and any counts of repeated searches, are from calculations in our DFT code, another code. The quickest 26 of 28 steps that were searched afresh in both codes had the same sort of outcome, though in one a search found only a part of the path. Their r²SCAN+rVV10 barriers and other energies differed by a mean 0.018 eV (under 2%), and by at most 0.05 eV but for two reaction energies (0.13 and 0.28 eV), whose searches probably found different products. The other 2 weren't compared. RPBE has no dispersion term, so can put a state that dispersion binds, as it does a large adsorbed molecule, far too high. The methods' agreement is therefore also counted without it. A value “on a cluster” is a hybrid's on the slab, corrected to the named method on a cluster that is cut from it, and so isn't independent of that hybrid's."}, {"for": ["2, (*O)Si(OH)₃, bond to *O (a back bond)"], "about": "Plane-wave PAW DFT on slabs in VASP 6.6.1, with no zero-point terms. A learned potential proposed the structures, r²SCAN+rVV10 converged them, and any other method is a single point on those. Where 17 saddles from the same search were set against experiments, mostly for small molecules on silicon and metals, r²SCAN+rVV10's energy from the gas was off by 0.38 eV on average (70% of their mean size), and too low in 16. Against seven measured activation energies of eliminations from silanes, halodisilanes and germanes in the gas, r²SCAN+rVV10 with zero-point terms was off by 0.18 eV on average (8%), and missed our mark on the changes between like reactions (0.28 eV off, or about 100% of their mean size). On those molecules ωB97M-V (7%) and CCSD(T) (5%) met our marks. The highest step of one atom's removal didn't predict the measured activation energies of eight whole etches of Si and SiO₂, and missed our mark. Three of those, all by halogens or their atoms, had a stage for which no path to a stable product was found, and the other five were off by 0.8 eV on average (about 80%). These checks, and any counts of repeated searches, are from calculations in our DFT code, another code. The quickest 26 of 28 steps that were searched afresh in both codes had the same sort of outcome, though in one a search found only a part of the path. Their r²SCAN+rVV10 barriers and other energies differed by a mean 0.018 eV (under 2%), and by at most 0.05 eV but for two reaction energies (0.13 and 0.28 eV), whose searches probably found different products. The other 2 weren't compared. RPBE has no dispersion term, so can put a state that dispersion binds, as it does a large adsorbed molecule, far too high. The methods' agreement is therefore also counted without it."}], "members": [{"member": "0, (*O)₃Si(OH), bond to *O (a back bond)", "note": "It's to the lowest product found, which is at another bond or site than the path. The path's own is +1.30 eV in r²SCAN+rVV10.", "r²SCAN+rVV10": -0.13, "HSE06-D3(BJ)": -0.02, "rev-vdW-DF2": -0.05, "RPBE": 0.33}, {"member": "1, (*O)₂Si(OH)₂, bond to *O (a back bond)", "note": "Its own record lists a doubt. It's to the lowest product found, which is at another bond or site than the path. The path's own is -0.02 eV in r²SCAN+rVV10.", "r²SCAN+rVV10": -0.37, "HSE06-D3(BJ)": -0.31, "rev-vdW-DF2": -0.31, "RPBE": 0.07}, {"member": "2, (*O)Si(OH)₃, bond to *O (a back bond)", "note": "Its own record lists a doubt.", "r²SCAN+rVV10": 0.79, "HSE06-D3(BJ)": 0.82, "rev-vdW-DF2": 0.71, "RPBE": -0.1}], "agreement": {"margin": 0.03, "all methods but RPBE": {"on_each_member's_sign": {"agree": 2, "disagree": 0, "too_close_to_tell": 1}, "on_each_pair's_order": {"agree": 3, "disagree": 0}}, "all methods": {"on_each_member's_sign": {"agree": 0, "disagree": 3}, "on_each_pair's_order": {"agree": 1, "disagree": 2}}, "HSE06-D3(BJ) against r²SCAN+rVV10": {"on_each_member's_sign": {"agree": 2, "disagree": 0, "too_close_to_tell": 1}, "on_each_pair's_order": {"agree": 3, "disagree": 0}, "mean_difference": 0.0667, "mean_absolute_difference_as_percent_of_the_mean_size": 15.5, "mean_absolute_difference_in_changes_between_members_as_percent_of_their_mean_size": 6.9}, "rev-vdW-DF2 against r²SCAN+rVV10": {"on_each_member's_sign": {"agree": 3, "disagree": 0}, "on_each_pair's_order": {"agree": 3, "disagree": 0}, "mean_difference": 0.02, "mean_absolute_difference_as_percent_of_the_mean_size": 17.1, "mean_absolute_difference_in_changes_between_members_as_percent_of_their_mean_size": 13.8}, "RPBE against r²SCAN+rVV10": {"on_each_member's_sign": {"agree": 0, "disagree": 3}, "on_each_pair's_order": {"agree": 1, "disagree": 2}, "mean_difference": 0.00333, "mean_absolute_difference_as_percent_of_the_mean_size": 138.8, "mean_absolute_difference_in_changes_between_members_as_percent_of_their_mean_size": 116.4}}}]}